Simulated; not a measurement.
{"formula": "Sc5Ir4Ag", "space_group": "P4/mmm", "property": "optical response and colour of a metal", "method": {"name": "r²SCAN", "program": "dft", "known_error": "In our tests on 21 metals, its reflectance near 633 nm missed the measured one by 4 percentage points in the median, but by 19 to 28 in copper, TiN and AuAl₂, and in an earlier test by 38 in VN."}, "notes": ["The spectrum is that of independent particles, without local fields or spin–orbit coupling. The free electrons' damping isn't calculated, but taken as 0.1 eV. The transitions between bands are smeared by 0.1 eV, and their lifetimes, which would smooth peaks and dips, are left out.", "A reflectance is a flat surface's at normal incidence, and the colour is that of its mirror reflection in daylight. They and ε are means over polarisations. The film is free-standing and has that mean ε, and the sunlight is AM1.5G. The sphere is far smaller than the wavelength, and a value for a range is a mean over photon energy. The dip is the lowest clear local minimum from 390 to 750 nm, and its place is only rough.", "The lowest plasmon is taken as the first energy at which ε₁ rises through zero with an ε₂ under 2, or under 5 if that zero is sharp. The strongest peak of energy loss can lie far higher. Over 8 eV ε₁ often grazes zero, so the plasmon can be many eV wide, and another zero could have counted. Its energy hasn't been tested against measurement."], "values": {"unscreened_plasma_energy_of_free_electrons_eV": 3.68, "least_unscreened_plasma_energy_over_polarisations_eV": 3.53, "polarisation_of_plasmon_and_onset": "none, as they are those of the mean ε", "lowest_plasmon_eV": 12.23, "interband_onset_eV": null, "reflectance_percent": {"450 nm": 33, "550 nm": 52, "633 nm": 63, "650 nm": 64}, "permittivity_at_633_nm": {"ε1": -8.8, "ε2": 12}, "dip_in_reflectance": {"wavelength_nm": 400, "reflectance_percent": 30}, "interband_ε2": {"0.5 eV": 61, "0.75 eV": 67, "1 eV": 67, "1.25 eV": 41, "1.5 eV": 25, "2 eV": 12, "3 eV": 7.5, "5 eV": 17}, "plasmonic_quality_−ε1/ε2_at_633_nm": 0.7, "colour_CIELAB": {"L*": 77, "a*": 4, "b*": 21, "C*": 22}, "sunlight_absorbed_by_an_opaque_piece_percent": 39, "daylight_through_a_10_nm_film_percent": 41, "width_of_hyperbolic_range_eV": 0.0, "absorption_of_a_small_sphere_in_water_um2_per_um3": {"400 to 700 nm": 23, "700 to 1350 nm": 4.0}, "mean_interband_ε2_from_800_to_2500_nm": 53}, "structure": {"cell": {"a": 3.179, "c": 17.065}, "sites": [["Sc", "1a", 0, 0, 0], ["Sc", "2g", 0, 0, 0.1916], ["Sc", "2g", 0, 0, 0.3843], ["Ir", "2h", 0.5, 0.5, 0.0963], ["Ir", "2h", 0.5, 0.5, 0.2906], ["Ag", "1d", 0.5, 0.5, 0.5]], "relaxed_in": "r²SCAN", "starting_structure": "a calculated one from the Open Quantum Materials Database"}, "ground_state": {"method": "r²SCAN", "program": "dft", "energy_above_hull_meV_per_atom": 0, "magnetic_order": "none"}, "notes_on_the_results": {"notes": ["The free electrons' plasma energy is 3.68 eV (3.8 across c and 3.5 along c). The mean ε₁ first rises through zero at 0.54 eV, but with an ε₂ of 68 that is too damped to count as a plasmon. The lowest zero that is sharp, or has little loss, is the plasmon at 12.23 eV.", "Up to 8 eV, the mean ε₂ of the transitions between bands has local peaks of 72 at 0.9 eV and 18 at 4.6 eV. It is already over 1 at 0.3 eV, the lowest energy that is looked at, so no onset is given. A clear window, in which it stays under 1 just above the plasmon, is looked for only where the plasmon lies under 5 eV.", "At 633 nm, by axis, ε is −6.2 + 12i across c and −14 + 12i along c. Depending on the polarisation, it reflects 58% across c and 73% along c, a contrast of 15 points.", "Between 0.5 and 5 eV, a small sphere of it in water absorbs with its most prominent peak at 2.40 eV, where its cross-section for each volume is 31 μm² per μm³ and ε is −3.0 + 5.8i for the polarisation that absorbs most. The sphere's plasmon needs ε₁ near −3.5 and a small ε₂.", "From 0.45 eV to 0.83 eV, ε₁ is negative for one polarisation and positive for another, and that is the widest of several such stretches. But to count as hyperbolic it has to be larger in size than ε₂ in both, and no such range is 0.05 eV wide. Within that stretch it comes nearest at 0.49 eV, where ε is −19 + 82i across c and 14 + 52i along c."]}, "run_times": {"this_property": ["r²SCAN single point with independent-particle optics (10 atoms, 392 k-points, 169 bands, k·p interpolation between the k-points): 2.0 min on 4 vCPUs (AMD EPYC)."]}}